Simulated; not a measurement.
{"material": "amorphous Hf₀.₅Si₀.₅O₁.₂₂N₀.₅₂ on 4H-SiC", "family": "amorphous insulators on GaN and silicon carbide", "design": {"channel": "4H-SiC", "host": "Si", "guest": "Hf", "share": 0.5, "nitrogen": 0.3}, "what": "one periodic stack of amorphous Hf₀.₅Si₀.₅O₁.₂₂N₀.₅₂ and 4H-SiC(0001), with two interfaces", "formula": "Hf20C120H24N24O56Si140", "method": "Quenched from the melt with the learned potential PET-MAD, and partly relaxed in r²SCAN with the channel's inner planes held. The barriers use this stack's line-up, HSE06 edges for the channel, and dielectric-dependent PBE0 edges for the vibrating glass. The channel is two mirrored halves, whose backs are capped with hydrogen and face each other across a gap.", "check_against_measurements": {"summary": "Barriers for holes were compared with 18 photoemission values from three groups, mostly of simple oxides on GaN. A change of insulator within one group's values was 0.63 eV off, against 1.03 eV for predicting no change, but among the metal oxides alone it was hardly better than predicting no change. Barriers for electrons failed the same check (1.6 eV off, no better than no change), and oxynitrides, the interface's own dipole and the other properties are unchecked.", "properties": {"barrier for holes": {"bar": "missed, with an error in a change of 0.63 eV, where 0.5 was allowed and predicting no change gives 1.03", "least_change_taken_as_resolved": "0.65 eV"}}, "failed": {"barrier for electrons": "an error in a change of 1.63 eV, against a bar of 0.50 and 1.60 for predicting no change"}}, "known_limit": "Against 12 measured cases on GaN and SiC, ten of this method's conduction edges were within about 0.8 eV, as often high as low. MgO's was about 3 eV too low, and that of an oxide of Al and Ti 1.5 eV too high. So a change in the barrier for electrons between insulators was no better than predicting none.", "caveats": ["By our own rule, a cell is partly crystallised if its cations' strongest Bragg peak is over half a perfect crystal's. Glassy ones have 0.15 to 0.4 of it, and some lie between.", "The hybrid's gaps of these glasses can miss those of real films by about 2 eV either way. Silica's is 9.9 eV against a measured 8.9 (Afanas'ev and Stesmans, 2000), and MgO's barriers on GaN are 2.3 eV for holes and 0.1 for electrons, against a measured 1.2 and 2.8 (Supardan and colleagues, 2019)."], "against_photoemission": "This very pair wasn't compared. In the check's Al₂Hf₂O₇ on 4H-SiC, the insulator's conduction edge over the channel's valence edge is 0.24 eV below one group's measured value, and the barrier for holes is 1.01 eV above one group's measured value. In the check's HfO₂ on 4H-SiC, the insulator's conduction edge over the channel's valence edge is 0.23 eV above one group's measured value, and the barrier for holes is 0.57 eV above one group's measured value. In the check's SiO₂ on 4H-SiC, the insulator's conduction edge over the channel's valence edge is 0.13 eV above one group's measured value, and the barrier for holes is 0.88 eV above one group's measured value. Nitrogen moves the valence edge, and this design may miss by another amount.", "quench_ps": 13.8, "partly_crystallised": false, "strongest_bragg_peak_of_the_cations": 0.317, "barriers_ev": {"electrons": 1.171, "holes": 1.177}, "r2scan_gap_at_one_k_point_ev": 2.476, "largest_force_left_ev_angstrom": 0.074, "structure_from_learned_potential": {"lattice_angstrom": [[9.228, 5.328, 0.0], [-9.228, 5.328, 0.0], [0.0, 0.0, 45.678]], "sites_fractional": [["Si", 0.9969, 0.4993, 0.599], ["Si", 0.1788, 0.841, 0.5975], ["Si", 0.002, 0.0006, 0.5995], ["Si", 0.1666, 0.3316, 0.6018], ["Si", 0.3303, 0.6645, 0.5987], ["Si", 0.3369, 0.1682, 0.5994], ["Si", 0.4989, 0.5007, 0.6013], ["Si", 0.6725, 0.8305, 0.6019], ["Si", 0.5085, 0.005, 0.5985], ["Si", 0.6688, 0.3344, 0.6012], ["Si", 0.843, 0.6682, 0.5989], ["Si", 0.8352, 0.1662, 0.6014], ["C", 0.166, 0.6663, 0.5855], ["C", 0.3421, 0.0066, 0.5847], ["C", 0.1679, 0.1676, 0.5868], ["C", 0.3322, 0.4985, 0.5869], ["C", 0.5028, 0.8309, 0.5872], ["C", 0.5029, 0.3368, 0.5871], ["C", 0.6698, 0.6649, 0.5874], ["C", 0.8339, 0.9996, 0.5867], ["C", 0.6739, 0.1719, 0.586], ["C", 0.8329, 0.499, 0.5855], ["C", 0.0076, 0.8378, 0.5854], ["C", 0.0017, 0.3331, 0.5875], ["Si", 0.1663, 0.6663, 0.5443], ["Si", 0.335, 0.0016, 0.5441], ["Si", 0.1665, 0.1668, 0.5451], ["Si", 0.3329, 0.4993, 0.545], ["Si", 0.501, 0.8327, 0.5452], ["Si", 0.501, 0.3344, 0.5453], ["Si", 0.6668, 0.6661, 0.5454], ["Si", 0.8328, 0.9998, 0.5452], ["Si", 0.6684, 0.1681, 0.5449], ["Si", 0.8326, 0.4994, 0.5445], ["Si", 0.0013, 0.8344, 0.5444], ["Si", 0.0, 0.3328, 0.5453], ["C", 0.1667, 0.5, 0.5312], ["C", 0.3333, 0.8333, 0.5312], ["C", 0.1667, 1.0, 0.5312], ["C", 0.3333, 0.3333, 0.5312], ["C", 0.5, 0.6667, 0.5312], ["C", 0.5, 0.1667, 0.5312], ["C", 0.6667, 0.5, 0.5312], ["C", 0.8333, 0.8333, 0.5312], ["C", 0.6667, 1.0, 0.5312], ["C", 0.8333, 0.3333, 0.5312], ["C", 0.0, 0.6667, 0.5312], ["C", 0.0, 0.1667, 0.5312], ["Si", 0.1667, 0.5, 0.4897], ["Si", 0.3333, 0.8333, 0.4897], ["Si", 0.1667, 1.0, 0.4897], ["Si", 0.3333, 0.3333, 0.4897], ["Si", 0.5, 0.6667, 0.4897], ["Si", 0.5, 0.1667, 0.4897], ["Si", 0.6667, 0.5, 0.4897], ["Si", 0.8333, 0.8333, 0.4897], ["Si", 0.6667, 1.0, 0.4897], ["Si", 0.8333, 0.3333, 0.4897], ["Si", 0.0, 0.6667, 0.4897], ["Si", 0.0, 0.1667, 0.4897], ["C", 0.1667, 0.6667, 0.4759], ["C", 0.3333, 0.0, 0.4759], ["C", 0.1667, 0.1667, 0.4759], ["C", 0.3333, 0.5, 0.4759], ["C", 0.5, 0.8333, 0.4759], ["C", 0.5, 0.3333, 0.4759], ["C", 0.6667, 0.6667, 0.4759], ["C", 0.8333, 0.0, 0.4759], ["C", 0.6667, 0.1667, 0.4759], ["C", 0.8333, 0.5, 0.4759], ["C", 0.0, 0.8333, 0.4759], ["C", 0.0, 0.3333, 0.4759], ["Si", 0.1667, 0.6667, 0.4346], ["Si", 0.3333, 0.0, 0.4346], ["Si", 0.1667, 0.1667, 0.4346], ["Si", 0.3333, 0.5, 0.4346], ["Si", 0.5, 0.8333, 0.4346], ["Si", 0.5, 0.3333, 0.4346], ["Si", 0.6667, 0.6667, 0.4346], ["Si", 0.8333, 0.0, 0.4346], ["Si", 0.6667, 0.1667, 0.4346], ["Si", 0.8333, 0.5, 0.4346], ["Si", 0.0, 0.8333, 0.4346], ["Si", 0.0, 0.3333, 0.4346], ["C", 1.0, 0.5, 0.4209], ["C", 0.1667, 0.8333, 0.4209], ["C", 0.0, 0.0, 0.4209], ["C", 0.1667, 0.3333, 0.4209], ["C", 0.3333, 0.6667, 0.4209], ["C", 0.3333, 0.1667, 0.4209], ["C", 0.5, 0.5, 0.4209], ["C", 0.6667, 0.8333, 0.4209], ["C", 0.5, 1.0, 0.4209], ["C", 0.6667, 0.3333, 0.4209], ["C", 0.8333, 0.6667, 0.4209], ["C", 0.8333, 0.1667, 0.4209], ["Si", 1.0, 0.5, 0.3795], ["Si", 0.1667, 0.8333, 0.3795], ["Si", 0.0, 0.0, 0.3795], ["Si", 0.1667, 0.3333, 0.3795], ["Si", 0.3333, 0.6667, 0.3795], ["Si", 0.3333, 0.1667, 0.3795], ["Si", 0.5, 0.5, 0.3795], ["Si", 0.6667, 0.8333, 0.3795], ["Si", 0.5, 1.0, 0.3795], ["Si", 0.6667, 0.3333, 0.3795], ["Si", 0.8333, 0.6667, 0.3795], ["Si", 0.8333, 0.1667, 0.3795], ["C", 0.1667, 0.6667, 0.3657], ["C", 0.3333, 0.0, 0.3657], ["C", 0.1667, 0.1667, 0.3657], ["C", 0.3333, 0.5, 0.3657], ["C", 0.5, 0.8333, 0.3657], ["C", 0.5, 0.3333, 0.3657], ["C", 0.6667, 0.6667, 0.3657], ["C", 0.8333, 0.0, 0.3657], ["C", 0.6667, 0.1667, 0.3657], ["C", 0.8333, 0.5, 0.3657], ["C", 0.0, 0.8333, 0.3657], ["C", 0.0, 0.3333, 0.3657], ["H", 0.1667, 0.6667, 0.3422], ["H", 0.3333, 0.0, 0.3422], ["H", 0.1667, 0.1667, 0.3422], ["H", 0.3333, 0.5, 0.3422], ["H", 0.5, 0.8333, 0.3422], ["H", 0.5, 0.3333, 0.3422], ["H", 0.6667, 0.6667, 0.3422], ["H", 0.8333, 0.0, 0.3422], ["H", 0.6667, 0.1667, 0.3422], ["H", 0.8333, 0.5, 0.3422], ["H", 0.0, 0.8333, 0.3422], ["H", 0.0, 0.3333, 0.3422], ["Si", 0.9938, 0.4999, 0.9998], ["Si", 0.1654, 0.8369, 0.0006], ["Si", 0.0051, 0.0098, 0.9987], ["Si", 0.1673, 0.342, 0.9987], ["Si", 0.3346, 0.6701, 0.9999], ["Si", 0.3331, 0.1666, 0.0021], ["Si", 0.5003, 0.5069, 0.0015], ["Si", 0.6667, 0.8441, 0.9964], ["Si", 0.4944, 0.9992, 0.0017], ["Si", 0.6649, 0.3367, 0.0006], ["Si", 0.8334, 0.6713, 0.9991], ["Si", 0.8294, 0.1707, 0.9998], ["C", 0.1643, 0.6678, 0.0125], ["C", 0.33, 0.9994, 0.0158], ["C", 0.1679, 0.1737, 0.0137], ["C", 0.3333, 0.5047, 0.0145], ["C", 0.5004, 0.8358, 0.0137], ["C", 0.5001, 0.338, 0.0139], ["C", 0.6682, 0.6758, 0.0123], ["C", 0.8342, 0.0055, 0.0116], ["C", 0.6635, 0.1681, 0.0139], ["C", 0.8308, 0.5037, 0.0141], ["C", 0.9999, 0.8389, 0.0129], ["C", 0.997, 0.3346, 0.0133], ["Si", 0.1662, 0.6667, 0.0548], ["Si", 0.3324, 0.9993, 0.0561], ["Si", 0.1665, 0.1679, 0.055], ["Si", 0.3331, 0.5006, 0.0554], ["Si", 0.5004, 0.8332, 0.055], ["Si", 0.5003, 0.3344, 0.0554], ["Si", 0.6671, 0.669, 0.0545], ["Si", 0.8334, 0.0009, 0.0544], ["Si", 0.6665, 0.167, 0.0554], ["Si", 0.8329, 0.5008, 0.0552], ["Si", 0.0001, 0.8346, 0.0548], ["Si", 0.9994, 0.3331, 0.0549], ["C", 0.1667, 0.5, 0.0688], ["C", 0.3333, 0.8333, 0.0688], ["C", 0.1667, 1.0, 0.0688], ["C", 0.3333, 0.3333, 0.0688], ["C", 0.5, 0.6667, 0.0688], ["C", 0.5, 0.1667, 0.0688], ["C", 0.6667, 0.5, 0.0688], ["C", 0.8333, 0.8333, 0.0688], ["C", 0.6667, 1.0, 0.0688], ["C", 0.8333, 0.3333, 0.0688], ["C", 0.0, 0.6667, 0.0688], ["C", 0.0, 0.1667, 0.0688], ["Si", 0.1667, 0.5, 0.1102], ["Si", 0.3333, 0.8333, 0.1102], ["Si", 0.1667, 1.0, 0.1102], ["Si", 0.3333, 0.3333, 0.1102], ["Si", 0.5, 0.6667, 0.1102], ["Si", 0.5, 0.1667, 0.1102], ["Si", 0.6667, 0.5, 0.1102], ["Si", 0.8333, 0.8333, 0.1102], ["Si", 0.6667, 1.0, 0.1102], ["Si", 0.8333, 0.3333, 0.1102], ["Si", 0.0, 0.6667, 0.1102], ["Si", 0.0, 0.1667, 0.1102], ["C", 0.1667, 0.6667, 0.1241], ["C", 0.3333, 0.0, 0.1241], ["C", 0.1667, 0.1667, 0.1241], ["C", 0.3333, 0.5, 0.1241], ["C", 0.5, 0.8333, 0.1241], ["C", 0.5, 0.3333, 0.1241], ["C", 0.6667, 0.6667, 0.1241], ["C", 0.8333, 0.0, 0.1241], ["C", 0.6667, 0.1667, 0.1241], ["C", 0.8333, 0.5, 0.1241], ["C", 0.0, 0.8333, 0.1241], ["C", 0.0, 0.3333, 0.1241], ["Si", 0.1667, 0.6667, 0.1654], ["Si", 0.3333, 0.0, 0.1654], ["Si", 0.1667, 0.1667, 0.1654], ["Si", 0.3333, 0.5, 0.1654], ["Si", 0.5, 0.8333, 0.1654], ["Si", 0.5, 0.3333, 0.1654], ["Si", 0.6667, 0.6667, 0.1654], ["Si", 0.8333, 0.0, 0.1654], ["Si", 0.6667, 0.1667, 0.1654], ["Si", 0.8333, 0.5, 0.1654], ["Si", 0.0, 0.8333, 0.1654], ["Si", 0.0, 0.3333, 0.1654], ["C", 1.0, 0.5, 0.179], ["C", 0.1667, 0.8333, 0.179], ["C", 0.0, 0.0, 0.179], ["C", 0.1667, 0.3333, 0.179], ["C", 0.3333, 0.6667, 0.179], ["C", 0.3333, 0.1667, 0.179], ["C", 0.5, 0.5, 0.179], ["C", 0.6667, 0.8333, 0.179], ["C", 0.5, 1.0, 0.179], ["C", 0.6667, 0.3333, 0.179], ["C", 0.8333, 0.6667, 0.179], ["C", 0.8333, 0.1667, 0.179], ["Si", 1.0, 0.5, 0.2205], ["Si", 0.1667, 0.8333, 0.2205], ["Si", 0.0, 0.0, 0.2205], ["Si", 0.1667, 0.3333, 0.2205], ["Si", 0.3333, 0.6667, 0.2205], ["Si", 0.3333, 0.1667, 0.2205], ["Si", 0.5, 0.5, 0.2205], ["Si", 0.6667, 0.8333, 0.2205], ["Si", 0.5, 1.0, 0.2205], ["Si", 0.6667, 0.3333, 0.2205], ["Si", 0.8333, 0.6667, 0.2205], ["Si", 0.8333, 0.1667, 0.2205], ["C", 0.1667, 0.6667, 0.2343], ["C", 0.3333, 0.0, 0.2343], ["C", 0.1667, 0.1667, 0.2343], ["C", 0.3333, 0.5, 0.2343], ["C", 0.5, 0.8333, 0.2343], ["C", 0.5, 0.3333, 0.2343], ["C", 0.6667, 0.6667, 0.2343], ["C", 0.8333, 0.0, 0.2343], ["C", 0.6667, 0.1667, 0.2343], ["C", 0.8333, 0.5, 0.2343], ["C", 0.0, 0.8333, 0.2343], ["C", 0.0, 0.3333, 0.2343], ["H", 0.1667, 0.6667, 0.2577], ["H", 0.3333, 0.0, 0.2577], ["H", 0.1667, 0.1667, 0.2577], ["H", 0.3333, 0.5, 0.2577], ["H", 0.5, 0.8333, 0.2577], ["H", 0.5, 0.3333, 0.2577], ["H", 0.6667, 0.6667, 0.2577], ["H", 0.8333, 0.0, 0.2577], ["H", 0.6667, 0.1667, 0.2577], ["H", 0.8333, 0.5, 0.2577], ["H", 0.0, 0.8333, 0.2577], ["H", 0.0, 0.3333, 0.2577], ["O", 0.7686, 0.7041, 0.727], ["O", 0.2975, 0.5681, 0.6985], ["O", 0.1151, 0.6916, 0.6729], ["Si", 0.282, 0.5709, 0.7337], ["Hf", 0.2758, 0.4187, 0.8841], ["Si", 0.7182, 0.6476, 0.8786], ["N", 0.6443, 0.9899, 0.7563], ["N", 0.0261, 0.7395, 0.7324], ["Si", 0.5166, 0.8175, 0.7679], ["O", 0.9798, 0.5013, 0.6347], ["N", 0.9051, 0.5571, 0.7831], ["O", 0.3064, 0.2732, 0.857], ["Hf", 0.1423, 0.1445, 0.7333], ["Hf", 0.2581, 0.0875, 0.8838], ["N", 0.8962, 0.1754, 0.7861], ["N", 0.975, 0.482, 0.9624], ["O", 0.9517, 0.3627, 0.6886], ["Si", 0.9873, 0.573, 0.8173], ["O", 0.7753, 0.7795, 0.8543], ["N", 0.3382, 0.1506, 0.9652], ["O", 0.3089, 0.547, 0.8483], ["O", 0.9401, 0.6588, 0.8397], ["O", 0.4722, 0.4986, 0.6378], ["N", 0.6589, 0.8634, 0.9586], ["Hf", 0.3735, 0.3118, 0.6664], ["O", 0.5052, 0.5156, 0.6931], ["O", 0.8147, 0.3494, 0.9137], ["Hf", 0.3201, 0.3102, 0.9443], ["Hf", 0.6934, 0.3239, 0.6802], ["Hf", 0.752, 0.9196, 0.7267], ["O", 0.6728, 0.3368, 0.6371], ["O", 0.986, 0.9864, 0.6359], ["O", 0.9521, 0.9691, 0.7436], ["Si", 0.0239, 0.0545, 0.9276], ["N", 0.1775, 0.3615, 0.9617], ["O", 0.8049, 0.1762, 0.9613], ["Hf", 0.9746, 0.8693, 0.8323], ["Si", 0.2665, 0.7706, 0.6552], ["Hf", 0.4643, 0.6552, 0.6702], ["N", 0.4681, 0.4519, 0.8024], ["O", 0.5187, 0.7761, 0.8024], ["O", 0.0184, 0.0243, 0.9631], ["Si", 0.3363, 0.0023, 0.9511], ["Si", 0.7671, 0.4017, 0.7671], ["Hf", 0.1643, 0.5352, 0.9357], ["N", 0.6241, 0.0323, 0.911], ["N", 0.1816, 0.196, 0.7801], ["N", 0.8405, 0.5458, 0.687], ["O", 0.8445, 0.6758, 0.9636], ["O", 0.3388, 0.6685, 0.9639], ["N", 0.8139, 0.3079, 0.7426], ["O", 0.413, 0.8361, 0.674], ["O", 0.4982, 0.2746, 0.6909], ["Si", 0.9684, 0.3606, 0.7246], ["Si", 0.8993, 0.7, 0.7067], ["O", 0.8763, 0.0518, 0.9202], ["O", 0.3695, 0.1345, 0.8069], ["Si", 0.5128, 0.0778, 0.8977], ["N", 0.6904, 0.8212, 0.6406], ["N", 0.0012, 0.4496, 0.8409], ["O", 0.7808, 0.748, 0.799], ["O", 0.1858, 0.2053, 0.6892], ["Si", 0.819, 0.3419, 0.9485], ["Si", 0.7252, 0.0158, 0.9361], ["N", 0.0989, 0.8893, 0.79], ["Hf", 0.9135, 0.7755, 0.7653], ["Si", 0.9522, 0.6058, 0.6571], ["Si", 0.8586, 0.8306, 0.6507], ["Hf", 0.4755, 0.2924, 0.8361], ["O", 0.3394, 0.1755, 0.6349], ["O", 0.0323, 0.9175, 0.913], ["O", 0.6078, 0.8137, 0.6953], ["O", 0.1789, 0.8541, 0.9633], ["O", 0.3114, 0.6591, 0.6357], ["Si", 0.7545, 0.1638, 0.7703], ["Si", 0.0357, 0.1872, 0.8013], ["O", 0.349, 0.6138, 0.9095], ["O", 0.6596, 0.1344, 0.6913], ["O", 0.8399, 0.1592, 0.6381], ["O", 0.4687, 0.9896, 0.9663], ["O", 0.1608, 0.321, 0.6381], ["Hf", 0.9533, 0.4919, 0.8835], ["N", 0.332, 0.453, 0.7494], ["N", 0.3476, 0.7343, 0.7516], ["O", 0.104, 0.5126, 0.7392], ["O", 0.1722, 0.3824, 0.8057], ["O", 0.1405, 0.9356, 0.8573], ["O", 0.4352, 0.4384, 0.9114], ["O", 0.2744, 0.0728, 0.748], ["O", 0.9156, 0.8311, 0.684], ["Hf", 0.5186, 0.6633, 0.9349], ["O", 0.4972, 0.5089, 0.9652], ["O", 0.6633, 0.7069, 0.905], ["N", 0.8765, 0.6896, 0.636], ["O", 0.2234, 0.8579, 0.6322], ["O", 0.8324, 0.6078, 0.8944], ["Hf", 0.6447, 0.9884, 0.6651], ["O", 0.6772, 0.3333, 0.9644], ["Si", 0.2396, 0.0643, 0.7834], ["Hf", 0.0058, 0.2222, 0.6715], ["Hf", 0.1473, 0.7073, 0.7645], ["O", 0.5924, 0.731, 0.7514], ["O", 0.0894, 0.4042, 0.898], ["Hf", 0.5949, 0.6562, 0.8203], ["O", 0.6512, 0.4371, 0.7516], ["O", 0.8468, 0.0402, 0.6887], ["O", 0.6841, 0.2561, 0.7886], ["O", 0.5995, 0.5185, 0.8564], ["O", 0.0132, 0.0753, 0.827], ["O", 0.5338, 0.0156, 0.6331], ["N", 0.4914, 0.1678, 0.8694], ["Hf", 0.9762, 0.7251, 0.9292], ["Hf", 0.5531, 0.5339, 0.7356], ["N", 0.3499, 0.0129, 0.9148], ["Si", 0.1739, 0.5163, 0.8271], ["Si", 0.3088, 0.384, 0.7846], ["N", 0.0915, 0.6479, 0.9102], ["N", 0.169, 0.6459, 0.8061], ["O", 0.029, 0.2484, 0.7251], ["N", 0.1754, 0.1925, 0.9111]]}, "structure_after_r2scan": {"lattice_angstrom": [[9.228, 5.328, 0.0], [-9.228, 5.328, 0.0], [0.0, 0.0, 45.678]], "sites_fractional": [["Si", 0.9959, 0.4963, 0.5988], ["Si", 0.1773, 0.8373, 0.5976], ["Si", 0.0006, 0.9971, 0.5998], ["Si", 0.1652, 0.3281, 0.6019], ["Si", 0.3286, 0.6611, 0.5986], ["Si", 0.3359, 0.1645, 0.5994], ["Si", 0.4973, 0.4965, 0.6011], ["Si", 0.6711, 0.8267, 0.6019], ["Si", 0.5066, 0.0012, 0.5989], ["Si", 0.6676, 0.3308, 0.6008], ["Si", 0.8411, 0.6646, 0.5988], ["Si", 0.834, 0.1627, 0.6015], ["C", 0.1647, 0.6634, 0.5853], ["C", 0.3406, 0.0029, 0.5848], ["C", 0.1668, 0.1642, 0.5869], ["C", 0.3312, 0.4957, 0.5869], ["C", 0.5012, 0.8278, 0.5873], ["C", 0.5017, 0.3333, 0.5869], ["C", 0.6683, 0.6614, 0.5872], ["C", 0.8333, 0.9969, 0.5867], ["C", 0.672, 0.1679, 0.5861], ["C", 0.832, 0.4961, 0.5853], ["C", 0.0064, 0.8349, 0.5855], ["C", 0.0006, 0.3304, 0.5876], ["Si", 0.166, 0.6658, 0.5443], ["Si", 0.3349, 0.0011, 0.5442], ["Si", 0.1662, 0.1661, 0.5452], ["Si", 0.3326, 0.4987, 0.5451], ["Si", 0.5008, 0.8322, 0.5453], ["Si", 0.5008, 0.3338, 0.5452], ["Si", 0.6665, 0.6654, 0.5453], ["Si", 0.8327, 0.9994, 0.5453], ["Si", 0.6682, 0.1674, 0.545], ["Si", 0.8324, 0.499, 0.5445], ["Si", 0.0014, 0.8342, 0.5445], ["Si", 0.9998, 0.3323, 0.5454], ["C", 0.1667, 0.5, 0.5312], ["C", 0.3333, 0.8333, 0.5312], ["C", 0.1667, 1.0, 0.5312], ["C", 0.3333, 0.3333, 0.5312], ["C", 0.5, 0.6667, 0.5312], ["C", 0.5, 0.1667, 0.5312], ["C", 0.6667, 0.5, 0.5312], ["C", 0.8333, 0.8333, 0.5312], ["C", 0.6667, 1.0, 0.5312], ["C", 0.8333, 0.3333, 0.5312], ["C", 0.0, 0.6667, 0.5312], ["C", 0.0, 0.1667, 0.5312], ["Si", 0.1667, 0.5, 0.4897], ["Si", 0.3333, 0.8333, 0.4897], ["Si", 0.1667, 1.0, 0.4897], ["Si", 0.3333, 0.3333, 0.4897], ["Si", 0.5, 0.6667, 0.4897], ["Si", 0.5, 0.1667, 0.4897], ["Si", 0.6667, 0.5, 0.4897], ["Si", 0.8333, 0.8333, 0.4897], ["Si", 0.6667, 1.0, 0.4897], ["Si", 0.8333, 0.3333, 0.4897], ["Si", 0.0, 0.6667, 0.4897], ["Si", 0.0, 0.1667, 0.4897], ["C", 0.1667, 0.6667, 0.4759], ["C", 0.3333, 0.0, 0.4759], ["C", 0.1667, 0.1667, 0.4759], ["C", 0.3333, 0.5, 0.4759], ["C", 0.5, 0.8333, 0.4759], ["C", 0.5, 0.3333, 0.4759], ["C", 0.6667, 0.6667, 0.4759], ["C", 0.8333, 0.0, 0.4759], ["C", 0.6667, 0.1667, 0.4759], ["C", 0.8333, 0.5, 0.4759], ["C", 0.0, 0.8333, 0.4759], ["C", 0.0, 0.3333, 0.4759], ["Si", 0.1667, 0.6667, 0.4346], ["Si", 0.3333, 0.0, 0.4346], ["Si", 0.1667, 0.1667, 0.4346], ["Si", 0.3333, 0.5, 0.4346], ["Si", 0.5, 0.8333, 0.4346], ["Si", 0.5, 0.3333, 0.4346], ["Si", 0.6667, 0.6667, 0.4346], ["Si", 0.8333, 0.0, 0.4346], ["Si", 0.6667, 0.1667, 0.4346], ["Si", 0.8333, 0.5, 0.4346], ["Si", 0.0, 0.8333, 0.4346], ["Si", 0.0, 0.3333, 0.4346], ["C", 1.0, 0.5, 0.4209], ["C", 0.1667, 0.8333, 0.4209], ["C", 0.0, 0.0, 0.4209], ["C", 0.1667, 0.3333, 0.4209], ["C", 0.3333, 0.6667, 0.4209], ["C", 0.3333, 0.1667, 0.4209], ["C", 0.5, 0.5, 0.4209], ["C", 0.6667, 0.8333, 0.4209], ["C", 0.5, 1.0, 0.4209], ["C", 0.6667, 0.3333, 0.4209], ["C", 0.8333, 0.6667, 0.4209], ["C", 0.8333, 0.1667, 0.4209], ["Si", 1.0, 0.5, 0.3795], ["Si", 0.1667, 0.8333, 0.3795], ["Si", 0.0, 0.0, 0.3795], ["Si", 0.1667, 0.3333, 0.3795], ["Si", 0.3333, 0.6667, 0.3795], ["Si", 0.3333, 0.1667, 0.3795], ["Si", 0.5, 0.5, 0.3795], ["Si", 0.6667, 0.8333, 0.3795], ["Si", 0.5, 1.0, 0.3795], ["Si", 0.6667, 0.3333, 0.3795], ["Si", 0.8333, 0.6667, 0.3795], ["Si", 0.8333, 0.1667, 0.3795], ["C", 0.1667, 0.6667, 0.3657], ["C", 0.3333, 0.0, 0.3657], ["C", 0.1667, 0.1667, 0.3657], ["C", 0.3333, 0.5, 0.3657], ["C", 0.5, 0.8333, 0.3657], ["C", 0.5, 0.3333, 0.3657], ["C", 0.6667, 0.6667, 0.3657], ["C", 0.8333, 0.0, 0.3657], ["C", 0.6667, 0.1667, 0.3657], ["C", 0.8333, 0.5, 0.3657], ["C", 0.0, 0.8333, 0.3657], ["C", 0.0, 0.3333, 0.3657], ["H", 0.1667, 0.6667, 0.3422], ["H", 0.3333, 0.0, 0.3422], ["H", 0.1667, 0.1667, 0.3422], ["H", 0.3333, 0.5, 0.3422], ["H", 0.5, 0.8333, 0.3422], ["H", 0.5, 0.3333, 0.3422], ["H", 0.6667, 0.6667, 0.3422], ["H", 0.8333, 0.0, 0.3422], ["H", 0.6667, 0.1667, 0.3422], ["H", 0.8333, 0.5, 0.3422], ["H", 0.0, 0.8333, 0.3422], ["H", 0.0, 0.3333, 0.3422], ["Si", 0.9923, 0.4971, 0.9996], ["Si", 0.1635, 0.8338, 0.0008], ["Si", 0.0029, 0.0067, 0.999], ["Si", 0.1661, 0.3395, 0.9987], ["Si", 0.3333, 0.6679, 0.9999], ["Si", 0.3313, 0.163, 0.0021], ["Si", 0.4991, 0.5042, 0.0014], ["Si", 0.665, 0.841, 0.9966], ["Si", 0.4931, 0.997, 0.0019], ["Si", 0.6641, 0.3343, 0.0006], ["Si", 0.8319, 0.6685, 0.9993], ["Si", 0.828, 0.1678, 0.9999], ["C", 0.163, 0.6654, 0.0125], ["C", 0.3287, 0.9968, 0.0159], ["C", 0.1664, 0.1709, 0.0137], ["C", 0.3323, 0.5028, 0.0145], ["C", 0.4991, 0.8339, 0.0138], ["C", 0.4988, 0.3353, 0.0138], ["C", 0.6668, 0.6729, 0.0123], ["C", 0.8329, 0.0033, 0.0118], ["C", 0.6624, 0.1659, 0.0139], ["C", 0.8298, 0.5016, 0.0141], ["C", 0.9984, 0.8367, 0.013], ["C", 0.9957, 0.3323, 0.0133], ["Si", 0.1659, 0.6662, 0.0547], ["Si", 0.332, 0.9989, 0.0561], ["Si", 0.1663, 0.1676, 0.0549], ["Si", 0.333, 0.5004, 0.0552], ["Si", 0.5, 0.8327, 0.0549], ["Si", 0.5001, 0.334, 0.0553], ["Si", 0.6667, 0.6685, 0.0544], ["Si", 0.8331, 0.0005, 0.0543], ["Si", 0.6662, 0.1665, 0.0553], ["Si", 0.8327, 0.5003, 0.0551], ["Si", 0.9999, 0.8341, 0.0548], ["Si", 0.9992, 0.3326, 0.0548], ["C", 0.1667, 0.5, 0.0688], ["C", 0.3333, 0.8333, 0.0688], ["C", 0.1667, 1.0, 0.0688], ["C", 0.3333, 0.3333, 0.0688], ["C", 0.5, 0.6667, 0.0688], ["C", 0.5, 0.1667, 0.0688], ["C", 0.6667, 0.5, 0.0688], ["C", 0.8333, 0.8333, 0.0688], ["C", 0.6667, 1.0, 0.0688], ["C", 0.8333, 0.3333, 0.0688], ["C", 0.0, 0.6667, 0.0688], ["C", 0.0, 0.1667, 0.0688], ["Si", 0.1667, 0.5, 0.1102], ["Si", 0.3333, 0.8333, 0.1102], ["Si", 0.1667, 1.0, 0.1102], ["Si", 0.3333, 0.3333, 0.1102], ["Si", 0.5, 0.6667, 0.1102], ["Si", 0.5, 0.1667, 0.1102], ["Si", 0.6667, 0.5, 0.1102], ["Si", 0.8333, 0.8333, 0.1102], ["Si", 0.6667, 1.0, 0.1102], ["Si", 0.8333, 0.3333, 0.1102], ["Si", 0.0, 0.6667, 0.1102], ["Si", 0.0, 0.1667, 0.1102], ["C", 0.1667, 0.6667, 0.1241], ["C", 0.3333, 0.0, 0.1241], ["C", 0.1667, 0.1667, 0.1241], ["C", 0.3333, 0.5, 0.1241], ["C", 0.5, 0.8333, 0.1241], ["C", 0.5, 0.3333, 0.1241], ["C", 0.6667, 0.6667, 0.1241], ["C", 0.8333, 0.0, 0.1241], ["C", 0.6667, 0.1667, 0.1241], ["C", 0.8333, 0.5, 0.1241], ["C", 0.0, 0.8333, 0.1241], ["C", 0.0, 0.3333, 0.1241], ["Si", 0.1667, 0.6667, 0.1654], ["Si", 0.3333, 0.0, 0.1654], ["Si", 0.1667, 0.1667, 0.1654], ["Si", 0.3333, 0.5, 0.1654], ["Si", 0.5, 0.8333, 0.1654], ["Si", 0.5, 0.3333, 0.1654], ["Si", 0.6667, 0.6667, 0.1654], ["Si", 0.8333, 0.0, 0.1654], ["Si", 0.6667, 0.1667, 0.1654], ["Si", 0.8333, 0.5, 0.1654], ["Si", 0.0, 0.8333, 0.1654], ["Si", 0.0, 0.3333, 0.1654], ["C", 1.0, 0.5, 0.179], ["C", 0.1667, 0.8333, 0.179], ["C", 0.0, 0.0, 0.179], ["C", 0.1667, 0.3333, 0.179], ["C", 0.3333, 0.6667, 0.179], ["C", 0.3333, 0.1667, 0.179], ["C", 0.5, 0.5, 0.179], ["C", 0.6667, 0.8333, 0.179], ["C", 0.5, 1.0, 0.179], ["C", 0.6667, 0.3333, 0.179], ["C", 0.8333, 0.6667, 0.179], ["C", 0.8333, 0.1667, 0.179], ["Si", 1.0, 0.5, 0.2205], ["Si", 0.1667, 0.8333, 0.2205], ["Si", 0.0, 0.0, 0.2205], ["Si", 0.1667, 0.3333, 0.2205], ["Si", 0.3333, 0.6667, 0.2205], ["Si", 0.3333, 0.1667, 0.2205], ["Si", 0.5, 0.5, 0.2205], ["Si", 0.6667, 0.8333, 0.2205], ["Si", 0.5, 1.0, 0.2205], ["Si", 0.6667, 0.3333, 0.2205], ["Si", 0.8333, 0.6667, 0.2205], ["Si", 0.8333, 0.1667, 0.2205], ["C", 0.1667, 0.6667, 0.2343], ["C", 0.3333, 0.0, 0.2343], ["C", 0.1667, 0.1667, 0.2343], ["C", 0.3333, 0.5, 0.2343], ["C", 0.5, 0.8333, 0.2343], ["C", 0.5, 0.3333, 0.2343], ["C", 0.6667, 0.6667, 0.2343], ["C", 0.8333, 0.0, 0.2343], ["C", 0.6667, 0.1667, 0.2343], ["C", 0.8333, 0.5, 0.2343], ["C", 0.0, 0.8333, 0.2343], ["C", 0.0, 0.3333, 0.2343], ["H", 0.1667, 0.6667, 0.2577], ["H", 0.3333, 0.0, 0.2577], ["H", 0.1667, 0.1667, 0.2577], ["H", 0.3333, 0.5, 0.2577], ["H", 0.5, 0.8333, 0.2577], ["H", 0.5, 0.3333, 0.2577], ["H", 0.6667, 0.6667, 0.2577], ["H", 0.8333, 0.0, 0.2577], ["H", 0.6667, 0.1667, 0.2577], ["H", 0.8333, 0.5, 0.2577], ["H", 0.0, 0.8333, 0.2577], ["H", 0.0, 0.3333, 0.2577], ["O", 0.7609, 0.6888, 0.7263], ["O", 0.288, 0.5496, 0.6976], ["O", 0.1105, 0.6839, 0.673], ["Si", 0.2748, 0.5502, 0.7329], ["Hf", 0.2698, 0.406, 0.8842], ["Si", 0.7081, 0.6321, 0.8788], ["N", 0.6382, 0.97, 0.7557], ["N", 0.0149, 0.7186, 0.7329], ["Si", 0.5095, 0.798, 0.7673], ["O", 0.9775, 0.4965, 0.6345], ["N", 0.9012, 0.5374, 0.7836], ["O", 0.2943, 0.2539, 0.8574], ["Hf", 0.1374, 0.1254, 0.7327], ["Hf", 0.2454, 0.0708, 0.8845], ["N", 0.8884, 0.1549, 0.7856], ["N", 0.9727, 0.4778, 0.9622], ["O", 0.9424, 0.3449, 0.6883], ["Si", 0.9835, 0.5529, 0.8175], ["O", 0.7654, 0.761, 0.8539], ["N", 0.3354, 0.1446, 0.9651], ["O", 0.3093, 0.533, 0.8475], ["O", 0.9335, 0.6345, 0.8409], ["O", 0.4706, 0.49, 0.6376], ["N", 0.6578, 0.8582, 0.9587], ["Hf", 0.3743, 0.3018, 0.6667], ["O", 0.4985, 0.503, 0.6932], ["O", 0.813, 0.3454, 0.9135], ["Hf", 0.3188, 0.3045, 0.9445], ["Hf", 0.6963, 0.3111, 0.6792], ["Hf", 0.7474, 0.9012, 0.7259], ["O", 0.6714, 0.3317, 0.6367], ["O", 0.9825, 0.9815, 0.6364], ["O", 0.9468, 0.9517, 0.7434], ["Si", 0.02, 0.0485, 0.9279], ["N", 0.1777, 0.3573, 0.9616], ["O", 0.8029, 0.1717, 0.9611], ["Hf", 0.9657, 0.8495, 0.8326], ["Si", 0.2618, 0.7617, 0.6552], ["Hf", 0.4579, 0.6412, 0.6698], ["N", 0.4585, 0.4336, 0.8024], ["O", 0.5096, 0.7569, 0.8018], ["O", 0.0146, 0.0201, 0.9633], ["Si", 0.3331, 0.9958, 0.9514], ["Si", 0.763, 0.384, 0.7675], ["Hf", 0.1615, 0.5302, 0.9352], ["N", 0.6191, 0.0237, 0.9112], ["N", 0.1729, 0.1771, 0.7799], ["N", 0.8349, 0.5344, 0.6862], ["O", 0.8425, 0.6726, 0.9639], ["O", 0.337, 0.6642, 0.9637], ["N", 0.809, 0.2901, 0.7428], ["O", 0.4076, 0.824, 0.6742], ["O", 0.5027, 0.2674, 0.6907], ["Si", 0.9614, 0.3407, 0.7242], ["Si", 0.8931, 0.6858, 0.7066], ["O", 0.8721, 0.044, 0.9199], ["O", 0.3589, 0.116, 0.8075], ["Si", 0.5047, 0.064, 0.8976], ["N", 0.6877, 0.8148, 0.6403], ["N", 0.0018, 0.4325, 0.8411], ["O", 0.768, 0.7199, 0.7991], ["O", 0.1848, 0.1893, 0.6889], ["Si", 0.8169, 0.3377, 0.9482], ["Si", 0.7221, 0.0095, 0.9361], ["N", 0.0878, 0.871, 0.7908], ["Hf", 0.905, 0.7578, 0.7658], ["Si", 0.9486, 0.6, 0.6567], ["Si", 0.8545, 0.8241, 0.651], ["Hf", 0.4646, 0.276, 0.8366], ["O", 0.3393, 0.1687, 0.6348], ["O", 0.0302, 0.9116, 0.9135], ["O", 0.6006, 0.7977, 0.695], ["O", 0.1759, 0.8484, 0.9635], ["O", 0.3055, 0.6507, 0.6355], ["Si", 0.7463, 0.1439, 0.77], ["Si", 0.0277, 0.1684, 0.8011], ["O", 0.3457, 0.6051, 0.9092], ["O", 0.6557, 0.1204, 0.6915], ["O", 0.837, 0.1531, 0.6382], ["O", 0.4665, 0.9854, 0.9665], ["O", 0.1575, 0.314, 0.6382], ["Hf", 0.9502, 0.4868, 0.8826], ["N", 0.3243, 0.4312, 0.7484], ["N", 0.3397, 0.7122, 0.7511], ["O", 0.0972, 0.4925, 0.7388], ["O", 0.1654, 0.3658, 0.805], ["O", 0.1264, 0.9148, 0.8586], ["O", 0.4302, 0.4282, 0.9109], ["O", 0.2668, 0.0529, 0.7486], ["O", 0.9122, 0.8203, 0.6843], ["Hf", 0.514, 0.6579, 0.9352], ["O", 0.4955, 0.5041, 0.965], ["O", 0.6561, 0.6962, 0.9048], ["N", 0.8734, 0.6847, 0.636], ["O", 0.2206, 0.8508, 0.6324], ["O", 0.8262, 0.5988, 0.8948], ["Hf", 0.6376, 0.9748, 0.6651], ["O", 0.6764, 0.3296, 0.9645], ["Si", 0.2298, 0.0455, 0.7839], ["Hf", 0.0028, 0.2067, 0.671], ["Hf", 0.1402, 0.6862, 0.7639], ["O", 0.5853, 0.7116, 0.7511], ["O", 0.087, 0.3975, 0.8986], ["Hf", 0.5821, 0.6368, 0.8206], ["O", 0.6496, 0.4235, 0.752], ["O", 0.8418, 0.0245, 0.688], ["O", 0.6779, 0.2365, 0.7884], ["O", 0.5903, 0.4998, 0.8569], ["O", 0.0059, 0.0558, 0.8268], ["O", 0.5294, 0.0081, 0.6336], ["N", 0.4805, 0.1517, 0.8694], ["Hf", 0.9709, 0.7168, 0.9292], ["Hf", 0.5486, 0.5161, 0.7354], ["N", 0.3437, 0.0002, 0.9151], ["Si", 0.1726, 0.5021, 0.8266], ["Si", 0.3008, 0.3652, 0.784], ["N", 0.0861, 0.6408, 0.9098], ["N", 0.1646, 0.6309, 0.806], ["O", 0.0238, 0.2299, 0.7241], ["N", 0.1716, 0.1853, 0.9115]]}, "definitions": "The barrier for holes is the channel's valence edge less the insulator's, and that for electrons is the insulator's conduction edge less the channel's. By our own rule, the glass's valence edge passes over one filled level for every 20 anions, which in oxides usually puts it 0.2 to 0.7 eV under the highest, and with nitrogen can put it further. Its conduction edge passes over up to as many empty levels that are spread over fewer than ten atoms.", "run_times": ["r²SCAN and HSE06 on the channel's crystal (8 atoms): 8 s on 16 vCPUs (Intel Xeon).", "melt, quench and vibrations of the glass with PET-MAD, 6 runs (115 atoms): 854 to 1,051 s each on 4 vCPUs (Intel Xeon).", "r²SCAN relaxation of the glass in the DFT code, 6 runs (115 atoms): 236 to 653 s each on 16 vCPUs (AMD EPYC, Intel Xeon).", "levels of the glass in the DFT code, once with HSE06 and twice with dielectric-dependent PBE0, 6 runs (115 atoms): 371 to 862 s each on 16 vCPUs (AMD EPYC, Intel Xeon).", "melt and quench of the insulator on the channel with PET-MAD, 10 runs (288 atoms): 654 to 2,501 s each on 16 vCPUs (AMD EPYC, Intel Xeon).", "r²SCAN relaxation of the stack in the DFT code, 10 runs (384 atoms): 278 to 781 s each on 16 vCPUs (AMD EPYC, Intel Xeon)."]}